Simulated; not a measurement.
{"formula": "Y2Ru2Si2B", "space_group": "C2/m", "property": "plasma frequency and Fermi velocity", "method": {"name": "r²SCAN", "program": "The DFT code and BoltzTraP2 26.3.1", "known_error": "In our tests on 28 metals, its plasma frequencies missed the measured ones by 13% in the median and were mostly too high, most of all in the magnets Fe and FeSn, at 1.7 and 2.6 times the measured."}, "notes": ["BoltzTraP2 interpolated the bands from 1224 irreducible k-points. The sums over the Fermi surface are at 300 K, without spin–orbit coupling. The plasma frequency is Drude's, unscreened. All electrons are taken to have one mean free path λ, which isn't calculated. Correlations that make electrons heavier are left out."], "structure": {"cell": {"a": 10.787, "b": 4.142, "c": 6.928, "beta": 128.83}, "sites": [["Y", "4i", 0.4358, 0, 0.1731], ["Ru", "4i", 0.2123, 0, 0.3172], ["Si", "4i", 0.1558, 0, 0.6009], ["B", "2a", 0, 0, 0]], "relaxed_in": "r²SCAN", "starting_structure": "a calculated one from the Alexandria database"}, "values": {"plasma_frequency_eV": 3.06, "rms_fermi_velocity_1e5_m_per_s": 4.25, "resistivity_times_mean_free_path_1e-16_ohm_m2": 24.0, "lowest_plasma_frequency_eV": 2.06, "highest_plasma_frequency_eV": 3.51, "resistivity_times_mean_free_path_along_best_axis_1e-16_ohm_m2": 19.0, "resistivity_times_mean_free_path_along_worst_axis_1e-16_ohm_m2": 43.8}, "ground_state": {"method": "r²SCAN", "program": "dft", "energy_above_hull_meV_per_atom": 0, "magnetic_order": "none"}, "notes_on_the_results": {"notes": ["The plasma frequency is 3.51 eV along b, 3.39 at 6° from the normal to the bc plane and 2.06 at 6° from c, with a root mean square of 3.06. On their own k-mesh, these sums have 0.34 states per eV and atom at the Fermi level.", "The resistivity times λ is 19.0 × 10⁻¹⁶ Ω m² along b, 20.2 at 5° from the normal to the bc plane and 43.8 at 5° from c, with a harmonic mean of 24.0."]}, "run_times": {"this_property": ["r²SCAN single point with band energies, 5 runs (7 atoms, 360 k-points): from 9 s (bands at 176 k-points) to 18 s (bands at 1,224 k-points) on 16 vCPUs (AMD EPYC), summing to 64 s.", "BoltzTraP2, band interpolation and Boltzmann transport, 3 runs (7 atoms, 4 bands): from 3 s (176 irreducible k-points) to 8 s (1,224 irreducible k-points) on 4 vCPUs, summing to 14 s.", "Together these used 18 vCPU-minutes."]}}